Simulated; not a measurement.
{"step": "WOCl4* → WCl4* + O*", "covered_by": "I*, 7 in the cell, or 5.6 a nm²", "face": "tetragonal WSi₂(112)", "about": "Part of a network of reactions for the thermal atomic layer deposition of WSi2 on itself. The slab was cut from the crystal at rev-vdW-DF2's lattice (a = 3.226, c = 7.858 Å), and is 8.4 Å thick, with its lowest 57% of atoms held and Si outermost. In rev-vdW-DF2 it had the lowest surface energy of 19 endings of 9 low-index faces that aren't polar, each in its smallest cell, at chemical potentials midway between those of the film's equilibria with its two neighbouring solids. In rev-vdW-DF2's tests of this slab with Cl, CO and an adatom, a finer k-mesh than the energies' moved an energy of adsorption by up to 0.005 eV (0.3%), a wider cell (where the site was the same) by 0.04 eV (2.4%), and more held layers by 0.09 eV (5.5%), where the percentages are of those energies' mean size. Its outer atoms shift off their symmetric places, in patterns that lie within 0.02 eV a cell of one another. The film is taken to be this form of the crystal, though it may grow in another, or be amorphous.", "method": "Plane-wave PAW DFT in our DFT code. rev-vdW-DF2 made the structures and vibrations, from starts that learned potentials proposed, and r²SCAN+rVV10, optB88-vdW and RPBE are single points on those structures. optB88-vdW is close kin to rev-vdW-DF2, so their agreement shows little. RPBE has no dispersion, so it binds large fragments too weakly, to the slab and to each other. A star marks what is adsorbed. Energies are electronic, with no zero-point energy unless they say so. PET-MAD ran with D3 dispersion. The slab is W24Si60, with its lowest 48 atoms held, in a cell of 1.24 nm² by 27.5 Å, with a dipole correction. Its k-mesh is 2×2 shifted for structures and 3×3 for energies, which are extrapolated from a Gaussian smearing of 0.2 eV. Each energy had a search for lower electronic states. rev-vdW-DF2's also tested for a magnet, and the other methods have spin only where it found one. In a bond or a structure the slab's atoms are marked (s) and the layer's (l), and z is from the slab's highest atom under the layer alone. Atoms count as bonded within 1.22 times the sum of their covalent radii plus 0.1 Å, and hollows of different stacking aren't told apart. Wavenumbers are with the slab held still, so by the reduced mass the stretch of a bond to one of its atoms is too low, by up to about half where that atom is much the lighter. The layer is held still too, so the stretch of a heavy atom's bond to one of its light atoms can be several times too low. The layer's copies are spectators, and whatever the equation names is added to them. Every structure has that same count, which stay whole on the slab but are arranged anew, and its energy is taken against the layer alone, as its own search arranged it, which needn't be the lowest way. What is added can squeeze the spectators into the rest of a small cell, which can cost more than on a wide face at this coverage. Only a metal atom that is added, bare or in a complex, may bond to spectators, and not if one of its ligands is their like. Any other bond to one counts as another species, and so as another step. Whether such a layer would form, or last at a process's temperature, isn't tested here. Each reactant and product is at its lowest found, in a cell of its own with the whole layer. But WOCl4* was sought by landing the free molecule, so a lower form may lie behind a barrier. A path may pass through such a form, and the values still count from the given one.", "the_layer_alone_in_rev-vdW-DF2": {"copies_by_their_bonds": {"I to 1 Si": 6, "I to 2 Si and 1 W": 1}, "it_rebuilds_the_face": "It moves atoms of the slab by up to about 1.4 Å."}, "search": "The learned potential PET-MAD began 18 scans and 40 guesses with the bonds half made, tried tops in 48 further arrangements of the spectators, and refined the lowest. A further search put DFT's top on the clean face among the spectators. DFT tried only the lowest few paths, and a lower one may exist. Moves between sites, of the spectators too, are taken to be faster than the step.", "known_errors": ["Against 15 barriers of small molecules on Ru, Rh, Ir and NiAl, derived from measurements (three are those of functionals that match molecular beams, one of them RPBE), the mean absolute error was 0.41 eV (46% of the mean size) in rev-vdW-DF2, 0.50 (55%) in r²SCAN+rVV10, 0.35 (39%) in optB88-vdW and 0.16 (18%) in RPBE. On average rev-vdW-DF2 put the 7 from the gas 0.56 eV (77%) too low, the 5 splittings on the surface 0.29 eV (31%) too low and the 3 recombinations 0.28 eV (22%) too high. In rev-vdW-DF2, 29 differences between them of over 0.2 eV (0.87 on average) were 58% off, and 86% had the right sign. So rev-vdW-DF2 missed our pass mark (0.2 eV and 25%, with differences under 50% off and 85% right in sign). RPBE met it. Trends between faces are barely tested. No measured case had a halogen, a precursor or a large ligand, or was on Mo or a silicide.", "In all 26 whole reactions that were checked against tabulated enthalpies (of metal halides, carbonyls and RuO₄), all four methods put the way from the gaseous precursor to the film too far uphill, by a mean 1.6 to 1.9 eV a molecule (47% to 57% of the mean size). Their spread doesn't show this error, and how it's shared among the steps is unknown.", "That check is of clean faces. Among spectators only two values were checked, water's binding among O on Ru and CO's barrier to burning among O on Rh (with 0.44 of a layer, against the measured 0.5), and the mean absolute error was 0.18 eV (20% of the mean size) in rev-vdW-DF2, 0.33 (37%) in r²SCAN+rVV10, 0.18 (21%) in optB88-vdW and 0.27 (30%) in RPBE. These are too few for a pass.", "A lower arrangement may exist. A fragment that is no step's reactant has seldom had such a start.", "Of 161 random states and tops on covered faces, a search twice as long from another seed found one lower by over 0.1 eV for 29 (18%), by 1.12 eV at most, and only a higher one for 25. It found one for 1 of the 2 that had none.", "In 14 random cases with no spin in the narrower cells, VASP's r²SCAN+rVV10 gave the saddles' heights over their two ends within 0.008 eV of this program's on average (1.0% of their mean size), and 0.04 eV at worst."], "outcome": "The top is a saddle that was converged on DFT's forces, with a negative curvature along its mode. DFT relaxations from its two sides gave the structures before and after it. Those could stop at 0.05 eV/Å, so either may be a shelf and no true minimum.", "top_above_the_reactants_eV": {"covered": {"rev-vdW-DF2": 1.31, "r²SCAN+rVV10": 1.41, "optB88-vdW": 1.14, "RPBE": 0.95, "range": "0.46 eV, 38% of their mean size (0.27 eV without RPBE)"}, "clean": {"r²SCAN+rVV10": 0.97, "optB88-vdW": 1.13, "RPBE": 1.24}}, "top_above_the_free_molecule_eV": {"covered": {"rev-vdW-DF2": 0.59, "r²SCAN+rVV10": 0.4, "optB88-vdW": 0.28, "RPBE": 2.21, "range": "1.93 eV, 222% of their mean size (0.31 eV without RPBE)", "signs": "agree"}, "clean": {"r²SCAN+rVV10": -1.58, "optB88-vdW": -1.28, "RPBE": 0.41}}, "rise_of_the_top_from_the_clean_face_eV": {"r²SCAN+rVV10": 1.99, "optB88-vdW": 1.56, "RPBE": 1.8, "signs": "agree"}, "rates": {"about": "By transition-state theory, at kT/h over the highest in free energy of the top and the two sides, with no tunnelling, diffusion or count of equivalent paths. Where two fragments meet, a constant is per site, and is to be multiplied by both coverages. The adsorbate's atoms vibrate harmonically on a rigid slab, with imaginary modes and those under 50 cm⁻¹ raised to that, which understates the entropy of what is loosely bound. They leave out the layer's own vibrations and the entropy of its arrangements. The products apart have no energy here, so no rise to them is counted.", "°C": [200, 300, 400], "forward": {"rev-vdW-DF2_zero_point_change_to_the_top_eV": 0.0, "rev-vdW-DF2_prefactor_over_the_top_at_300_°C_per_s": "3.3e+12", "log10_rate_constant_per_s": {"rev-vdW-DF2": [-1.4, 1.0, 2.8], "r²SCAN+rVV10": [-2.5, 0.1, 2.0], "optB88-vdW": [0.4, 2.6, 4.0], "RPBE": [2.4, 4.2, 5.4], "range": [4.9, 4.1, 3.4], "range_without_RPBE": [2.9, 2.5, 2.0]}}, "from_the_gas": {"about": "Of an ideal gas that is trapped at every collision, and then either leaves or takes this step, on 15 sites a nm². It assumes a free way to where the path begins, which may be a ready hole in the layer, so the real chance may be orders of magnitude lower.", "collisions_per_site_and_s_at_10_Pa": [4400.0, 4000.0, 3700.0], "log10_chance_per_collision_if_the_way_in_is_free": {"rev-vdW-DF2": [-11.9, -10.6, -9.6], "r²SCAN+rVV10": [-9.9, -8.9, -8.2], "optB88-vdW": [-8.5, -7.8, -7.3], "RPBE": [-29.1, -24.8, -21.8], "range": [20.6, 17.0, 14.5], "range_without_RPBE": [3.4, 2.8, 2.3]}}}, "in_rev-vdW-DF2": {"apart": {"WOCl4*": "O to 1 Si; W to a spectator's I"}, "along_the_path": {"before": {"eV_against_the_top_on_the_structures_mesh": -0.46, "parting_W1–O6_Å": 2.08, "bonded": "O to 2 Si; W to a spectator's I"}, "top": {"eV_against_the_top_on_the_structures_mesh": 0.0, "parting_W1–O6_Å": 3.05, "bonded": "O to 2 Si; W to a spectator's I"}, "after": {"eV_against_the_top_on_the_structures_mesh": -0.08, "parting_W1–O6_Å": 3.74, "bonded": "O to 2 Si; W to a spectator's I"}}, "at_the_top": {"bonds_to_the_slab_Å": {"O6–Si(s)": [1.69, 1.7]}, "own_bonds_Å": {"W1–Cl2": 2.26, "W1–Cl3": 2.25, "W1–Cl4": 2.29, "W1–Cl5": 2.24}, "bader_charge_e": -1.52, "bader_charges_e": {"W1": 1.9, "Cl2": -0.46, "Cl3": -0.45, "Cl4": -0.46, "Cl5": -0.42, "O6": -1.64}, "work_function_eV": {"the_layer_alone": 5.13, "with_it": 5.21}, "moment_of_the_cell_μB": 1.51, "wavenumbers_cm-1": "20i 23 50 57 68 84 104 115 121 144 162 238 349 371 389 400 567 589", "to_the_nearest_spectators_Å": ["W1–I(l) 2.91", "Cl2–I(l) 3.61", "Cl2–I(l) 3.61"], "structure_Å": "W1 0.00 0.00 4.20; Cl2 0.30 -2.13 3.51; Cl3 0.18 2.13 3.48; Cl4 2.08 0.06 5.16; Cl5 -1.17 -0.02 6.11; O6 0.38 -0.05 1.17; Si(s) -1.15 -0.32 0.48; Si(s) 1.31 -0.24 -0.22; I(l) -2.50 -0.09 2.71; I(l) -2.55 -3.93 2.22; I(l) 3.59 -2.89 2.23"}}, "notes": ["WOCl4* is bound differently on the clean face (W to 1 Si and 1 W; Cl to 1 Si; O to 1 Si), so the two faces' values are of unlike states.", "The two faces' tops are bound in unlike ways, so their difference includes a change of path.", "In RPBE the reactant lies above the free molecule at this structure, so barriers and rates from that state mean little there."], "doubts": ["Some of these results are doubtful; see the notes after them."], "notes_on_the_results": {"doubts": ["WOCl4*, with the layer, moves an atom of the slab by about 0.84 Å, so it doesn't simply lie on the face as that was cut.", "In rev-vdW-DF2 1 of 5 starts of WOCl4* on the clean face didn't stay as they were. The lowest of those became WOCl2* + 2 Cl*, 1.57 eV below the given state, which may be short-lived.", "The top, with the layer, moves an atom of the slab by about 1.82 Å, so it doesn't simply lie on the face as that was cut.", "The clean face's top moves distant atoms of the slab by up to 0.54 Å, so its energy may include a change of the face itself."]}, "run_times": ["a search for a fragment's layers with the learned potential PET-MAD (102 atoms): 2,948 s on 16 vCPUs (AMD EPYC).", "anneals by molecular dynamics, and relaxations with a learned potential, and not DFT (91 atoms): 115 s on one shared H100.", "relaxations with a learned potential, and not DFT (91 atoms): 1 s on one shared H100.", "rev-vdW-DF2 relaxation of a slab in our DFT code, 5 runs (91 atoms): 81 to 156 s each on 16 vCPUs (AMD EPYC, Intel Xeon).", "rev-vdW-DF2 single point on a slab in our DFT code, with a search for lower electronic states, 4 runs (91 to 97 atoms): 22 to 460 s each on 16 vCPUs (AMD EPYC, Intel Xeon).", "a search for a fragment's poses with the learned potential PET-MAD (90 atoms): 871 s on 16 vCPUs (AMD EPYC).", "a search for a step's saddles with the learned potential PET-MAD, 3 runs (90 to 97 atoms): 962 to 4,461 s each on 16 vCPUs (AMD EPYC, Intel Xeon).", "a search for a fragment's poses among spectators with the learned potential PET-MAD (97 atoms): 753 s on 16 vCPUs (Intel Xeon).", "rev-vdW-DF2 search for a saddle and its ends in our DFT code, with the learned potential PET-MAD choosing the steps (97 atoms): 3,995 s on 16 vCPUs (Intel Xeon).", "r²SCAN+rVV10 single point on a slab in our DFT code, with a search for lower electronic states, 2 runs (91 to 97 atoms): 123 to 1,028 s each on 16 vCPUs (AMD EPYC, Intel Xeon).", "optB88-vdW single point on a slab in our DFT code, with a search for lower electronic states, 2 runs (91 to 97 atoms): 58 to 369 s each on 16 vCPUs (Intel Xeon).", "RPBE single point on a slab in our DFT code, with a search for lower electronic states, 2 runs (91 to 97 atoms): 47 to 212 s each on 16 vCPUs (AMD EPYC).", "rev-vdW-DF2 force constants of an adsorbate by finite differences in our DFT code (97 atoms): 1,376 s on 16 vCPUs (Intel Xeon)."]}